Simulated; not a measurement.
{"formula": "Rb4PbPa3O12", "space_group": "Im-3m", "property": "plasma frequency and Fermi velocity", "method": {"name": "r²SCAN", "program": "The DFT code and BoltzTraP2 26.3.1", "known_error": "In our tests on 28 metals, its plasma frequencies missed the measured ones by 13% in the median and were mostly too high, most of all in the magnets Fe and FeSn, at 1.7 and 2.6 times the measured."}, "notes": ["BoltzTraP2 interpolated the bands from 165 irreducible k-points. The sums over the Fermi surface are at 300 K, without spin–orbit coupling. The plasma frequency is Drude's, unscreened. All electrons are taken to have one mean free path λ, which isn't calculated. Correlations that make electrons heavier are left out.", "In reality an actinide's 5f bands are much changed by spin–orbit coupling and by correlation, which are left out, so these figures are only a rough guide wherever those bands reach the Fermi level.", "These are the figures of the magnetic order that is given, and can change much with that order.", "The remaining notes are on the crystal's structure and ground state.", "Few compounds of Pa have been made, so a missing competing phase is likelier than usual.", "Without a U, r²SCAN can turn an insulating oxide or halide with moments into a metal.", "r²SCAN can give a metal moments that are too large, or that the real one lacks, and can choose the wrong order."], "caution": "The crystal's structure or ground state is in some doubt; see the notes after the results.", "values": {"plasma_frequency_eV": 1.58, "rms_fermi_velocity_1e5_m_per_s": 1.72, "resistivity_times_mean_free_path_1e-16_ohm_m2": 38.1, "spin_polarisation_of_current_percent": -96}, "structure": {"cell": {"a": 8.708}, "sites": [["Rb", "8c", 0.25, 0.25, 0.25], ["Pb", "2a", 0, 0, 0], ["Pa", "6b", 0, 0.5, 0.5], ["O", "12d", 0.25, 0, 0.5], ["O", "12e", 0.2549, 0, 0]], "relaxed_in": "r²SCAN", "starting_structure": "a calculated one from the Alexandria database"}, "ground_state": {"method": "r²SCAN", "program": "dft", "energy_above_hull_meV_per_atom": 52, "magnetic_order": "ferromagnetic", "kind_of_order_is_decided_in_this_method": false}, "notes_on_the_results": {"notes": ["The mean plasma frequency is 0.21 eV for the majority spin and 1.56 eV for the minority spin, which add in squares. In these sums the two spins have 0.03 and 0.50 states per eV and atom, with root-mean-square velocities of 0.99 and 1.76 × 10⁵ m/s. With one relaxation time, the current's spin polarisation is 96%, in favour of the minority spin.", "The remaining notes are on the crystal's structure and ground state.", "The magnetic order is undecided, since the lowest states are too close to rank with confidence.", "The ground state's Fermi level lies about 0.2 eV below a gap of about 2.2 eV, with 1 hole between them for every 20 atoms. A functional without exact exchange, or a high symmetry, can spread out a carrier that the real crystal traps.", "The moments vanish in a run with spin–orbit coupling, so the magnetic order that is given may exist only without it."]}, "run_times": {"this_property": ["r²SCAN single point with band energies, 7 runs (20 atoms, 7×7×7 k-mesh, spin-polarised): from 16 s (bands at 16 k-points) to 73 s (bands at 320 k-points) on 16 vCPUs, summing to 5.1 min.", "BoltzTraP2, band interpolation and Boltzmann transport, 4 runs (20 atoms, 14 bands): from 6 s (16 irreducible k-points) to 9 s (72 irreducible k-points) on 4 vCPUs (Intel Xeon), summing to 27 s.", "Together these used 84 vCPU-minutes."]}}